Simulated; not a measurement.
{"material": "amorphous La₂O₃", "defect": "Zn in place of La", "method": "These results are calculated by density functional theory, in the hybrid HSE06 unless a key names another functional. The film is modelled by 6 periodic cells, with no surface, which were chosen from 9 for a low energy and a wide gap. First the learned potential PET-MAD-S 1.6 quenched them from the melt at about 400 K/ps, with springs to keep hot anions from pairing. r²SCAN then aged each by keeping whichever of over 100 local disturbances lowered it, and r²SCAN+rVV10 relaxed it to zero stress. Plain r²SCAN then relaxed its atoms once more. Each site is a random La atom of a cell. The film only relaxes about the defect, and isn't melted or annealed with it, so an impurity that was there during growth may be bonded otherwise. Our plane-wave PAW DFT code relaxed each charge at fixed volume and spin, first in r²SCAN (500 eV) from distorted starts and from the neighbouring charges' structures, and then in HSE06 (450 eV) from the best of those, at Γ. Spin–orbit coupling and zero-point motion are left out. Charged cells have Kumagai and Oba's correction, and vertical levels that of Gake et al., both in our own code, with the film's dielectric constants from perturbation theory in r²SCAN, at Γ in one to three of its cells.", "known_error": "In our tests, mostly on vacancies, H and main-group guests in oxides and nitrides, a site's thermodynamic level in HSE06 moved by 0.05 eV in VASP at the same structures (root mean square), by 0.2 in a cell four times as large, and by 0.2 with 60% more starts, which moved a mean of six sites by 0.1. Most hardly moved, and a few by 1 eV or more. Those starts moved HSE06's vertical levels by 0.4 eV, and formation energies in both HSE06 and r²SCAN by 0.2, apart from two sites in Si₃N₄. Where we compared them, HSE06's gaps of such cells lay from about 1.5 eV under measured ones (SiO₂ and AlN) to about 1 over (Nb₂O₅), so whether a level near an edge is in a real film's gap isn't settled.", "check_against_measurements": "In HSE06, eleven vertical levels in amorphous oxides were 0.9 eV from measured absorption, photoemission and detrapping energies (root mean square), which misses our bar of 0.6, though an absorption also has the attraction that these leave out. The error in a change was 1.2 eV, against 2.1 for predicting none. HSE06's thermodynamic levels in two silicate glasses failed against redox potentials in melts: under 80% of pairs were in order, and changes were worse than predicting none. A melt compensates each charge and these cells don't, and the errors follow the defect's charge, by about 1 eV for each unit.", "definitions": "A level is the Fermi level at which two relaxed charges are equal in energy, whatever barrier lies between them. A vertical level keeps the atoms of its first charge, and has no attraction between electron and hole. Each method's edges are its own highest filled and lowest empty levels of the same cell with nothing added. They can be tail states, and they and the film's own traps can lie on the miscoordinated atoms that a fast quench leaves. U is the level at which a charge gains an electron less that at which it loses one. It is given only at sites where every carrier is on or beside the defect, and the spin on the Zn changes in both steps with no bond between anions made or broken, so its mean needn't be the difference of the mean levels. A carrier counts as spread if under about half of it lies in a sphere of 15 atoms' volume. So small a cell can't hold a shallow, hydrogen-like state. A state with no unpaired electron is spin-restricted. Each method has its own state of each charge, which is the lowest that it found, except that one with a spread carrier has to be 0.7 eV lower to count, and one with a carrier trapped elsewhere 0.5 eV. Charges that weren't tried can be lower, as the film itself can trap further carriers. A bond is any contact within 0.45 Å of the covalent radii's sum that no third atom bridges at over 80°. Formation energies have the Fermi level at the method's own valence edge, and exchange atoms with hcp Zn and double hcp La. They leave out what the glass itself gained, where undoing the defect shows a gain. If the Zn held all the change, its formal valence would be the charge plus 3. An atom's spin or share is that in its Voronoi cell.", "charges_tried": ["0", "−1"], "site": "5 of 6", "place_angstrom": [9.29, 2.31, 6.63], "bonds_of_the_La_that_was_there_in_r2scan": "O at 2.30, O at 2.36, O at 2.44, O at 2.51, O at 2.58, O at 2.76, O at 2.78 Å", "the_host_cells_atoms_by_number_of_bonds_in_r2scan": {"La": {"5": 8, "6": 17, "7": 15, "8": 2}, "O": {"3": 3, "4": 47, "5": 12, "6": 1}}, "structure_before_relaxing_made_from_the_r2scan_host": {"lattice_angstrom": [[12.421, 0.421, 0.186], [0.425, 12.312, 0.241], [0.185, 0.238, 12.143]], "positions_angstrom": {"La1": [4.16, 7.69, 5.84], "La2": [9.65, 11.9, 9.86], "La3": [10.95, 7.91, 4.19], "La4": [7.41, 8.99, 4.88], "La5": [1.46, 9.87, 4.12], "La6": [0.98, 8.54, 7.6], "La7": [1.62, 6.64, 2.17], "La8": [3.49, 9.17, 10.96], "La9": [10.35, 8.55, 9.67], "La10": [2.48, 11.75, 0.96], "La11": [3.89, 10.97, 7.68], "La12": [0.43, 1.17, 6.45], "La13": [2.88, 1.97, 9.9], "La14": [11.09, 0.85, 3.43], "La15": [5.96, 11.67, 10.76], "La16": [8.38, 11.49, 2.75], "La17": [4.83, 6.02, 12.04], "La18": [8.47, 5.75, 6.68], "La19": [6.52, 2.39, 9.13], "La20": [6.88, 8.6, 8.55], "La21": [10.77, 6.17, 0.32], "La22": [4.8, 8.68, 2.32], "La23": [4.47, 5.54, 8.35], "La24": [11.04, 4.44, 4.1], "La25": [4.81, 12.5, 3.65], "La26": [1.34, 4.95, 6.2], "La27": [11.62, 10.38, 1.04], "La28": [1.58, 5.58, 10.2], "La29": [1.01, 11.6, 9.94], "La30": [7.2, 2.44, 3.92], "La31": [7.65, 8.65, 12.23], "La32": [7.83, 6.08, 2.73], "La33": [10.48, 10.85, 6.29], "La34": [1.57, 3.12, 1.08], "La35": [8.09, 5.39, 10.48], "La36": [11.13, 4.41, 8.86], "La37": [4.08, 2.4, 6.28], "La38": [5.24, 2.47, 0.69], "La39": [7.07, 12.0, 6.69], "La40": [11.02, 2.14, 12.18], "La41": [4.62, 4.96, 3.65], "O42": [3.0, 7.71, 3.79], "O43": [6.21, 4.19, 10.94], "O44": [0.93, 1.55, 11.61], "O45": [8.65, 6.51, 12.48], "O46": [6.22, 6.57, 7.38], "O47": [10.91, 5.13, 6.61], "O48": [0.17, 11.58, 5.33], "O49": [8.94, 6.93, 8.77], "O50": [10.26, 6.12, 2.58], "O51": [5.58, 9.43, 6.55], "O52": [8.47, 3.92, 8.38], "O53": [4.4, 3.28, 8.46], "O54": [2.92, 3.92, 11.28], "O55": [3.86, 4.99, 5.91], "O56": [12.84, 6.0, 4.26], "O57": [6.54, 7.21, 10.6], "O58": [2.16, 9.82, 9.03], "O59": [6.74, 2.1, 6.32], "O60": [6.37, 0.97, 2.03], "O61": [1.81, 2.81, 5.64], "O62": [5.86, 7.16, 4.21], "O63": [1.36, 10.24, 11.85], "O64": [5.23, 9.75, 0.22], "O65": [5.13, 9.86, 9.39], "O66": [8.86, 0.67, 4.42], "O67": [4.46, 12.48, 5.9], "O68": [12.52, 8.84, 2.68], "O69": [11.47, 10.37, 8.65], "O70": [3.43, 11.86, 10.85], "O71": [0.65, 5.27, 0.39], "O72": [5.96, 6.87, 1.39], "O73": [3.56, 6.82, 10.21], "O74": [2.58, 9.47, 6.21], "O75": [9.76, 10.01, 4.17], "O76": [1.96, 0.55, 8.1], "O77": [4.83, 2.62, 4.08], "O78": [1.05, 4.01, 8.54], "O79": [11.15, 2.11, 8.19], "O80": [6.52, 4.14, 2.39], "O81": [6.75, 11.35, 4.43], "O82": [8.04, 13.15, 10.68], "O83": [10.39, 4.28, 11.19], "O84": [0.61, 11.32, 2.32], "O85": [4.95, 1.61, 10.93], "O86": [12.11, 9.07, 5.85], "O87": [11.63, 2.87, 2.13], "O88": [8.2, 9.97, 10.22], "O89": [8.64, 4.17, 4.69], "O90": [7.45, 9.22, 2.36], "O91": [10.29, 12.47, 1.75], "O92": [10.29, 8.6, -0.15], "O93": [3.28, 4.7, 1.86], "O94": [2.38, 6.64, 7.57], "O95": [11.16, 2.42, 5.19], "O96": [3.21, 1.4, 1.52], "O97": [11.44, 12.35, 11.29], "O98": [5.79, 12.6, 8.54], "O99": [9.22, 12.53, 7.67], "O100": [3.27, 7.61, 0.82], "O101": [3.46, 10.71, 2.91], "O102": [8.82, 7.14, 4.86], "O103": [11.84, 6.82, 9.96], "O104": [8.43, 9.8, 6.94], "Zn105": [9.29, 2.31, 6.63]}}, "gap_in_hse06_ev": 4.7, "gap_in_r2scan_ev": 3.69, "levels": [{"charges": "0/−1", "above_valence_edge_in_hse06_ev": 0.75, "below_conduction_edge_in_hse06_ev": 3.95, "above_valence_edge_in_r2scan_ev": 0.12, "notes_on_hse06": ["Here the spin changes on the atoms beside the Zn, and hardly on the Zn itself."]}], "vertical_levels": [{"from_charge": "0", "to_charge": "−1", "above_valence_edge_in_hse06_ev": 2.51, "below_conduction_edge_in_hse06_ev": 2.19}], "states_in_hse06": [{"charge": "0", "unpaired_electrons": 1, "carriers": "on or beside the defect", "lowest_of_the_charges_tried_at_fermi_levels": "below 0.75 eV", "formation_energy_in_r2scan_ev": 6.82, "bonds_of_the_added_Zn": "O at 1.93, O at 2.02, O at 2.04, O at 2.08 Å", "atoms_with_most_spin": [{"atom": "O95", "spin": 0.52, "from_the_added_atom_angstrom": 2.0, "bonds": "Zn at 2.02, La at 2.47, La at 2.52, La at 2.92 Å"}, {"atom": "O47", "spin": 0.5, "from_the_added_atom_angstrom": 3.2, "bonds": "La at 2.50, La at 2.52, La at 2.72, La at 2.74 Å"}], "other_minima": [{"uncorrected_energy_over_this_in_hse06_ev": -0.25, "unpaired_electrons": 1, "carriers": "some trapped elsewhere in the film"}], "unpaired_electrons_tried_in_either_method": [1], "starts": {"HSE06": 3, "r²SCAN": 13}, "largest_force_ev_per_angstrom": 0.044, "relaxed_positions_of_atoms_that_moved_over_0.15_angstrom": {"La12": [0.33, 1.26, 6.58], "La18": [8.39, 5.52, 6.65], "La30": [7.28, 2.51, 4.08], "La39": [7.15, 12.14, 6.65], "O46": [6.27, 6.4, 7.44], "O47": [11.05, 4.89, 6.52], "O48": [0.08, 11.76, 5.38], "O51": [5.54, 9.28, 6.57], "O52": [8.66, 3.73, 8.37], "O59": [6.56, 2.22, 6.34], "O66": [8.8, 0.66, 4.19], "O69": [11.36, 10.26, 8.58], "O79": [11.29, 2.04, 8.61], "O89": [8.53, 4.43, 4.43], "O95": [10.68, 2.67, 5.73], "O99": [9.32, 12.73, 7.68], "O102": [8.88, 7.18, 5.1], "O104": [8.35, 10.0, 6.98], "Zn105": [9.61, 2.2, 7.39]}}, {"charge": "−1", "unpaired_electrons": 0, "lowest_of_the_charges_tried_at_fermi_levels": "above 0.75 eV", "formation_energy_in_r2scan_ev": 6.94, "correction_included_in_hse06_ev": 0.2, "bonds_of_the_added_Zn": "O at 1.96, O at 2.05, O at 2.06, O at 2.09 Å", "unpaired_electrons_tried_in_either_method": [0], "starts": {"HSE06": 2, "r²SCAN": 11}, "largest_force_ev_per_angstrom": 0.032, "relaxed_positions_of_atoms_that_moved_over_0.15_angstrom": {"La18": [8.5, 5.59, 6.68], "La19": [6.61, 2.34, 8.95], "La29": [1.09, 11.72, 9.98], "La30": [7.26, 2.51, 4.11], "La39": [7.15, 12.12, 6.6], "O46": [6.28, 6.43, 7.47], "O47": [11.06, 5.24, 6.62], "O52": [8.71, 3.7, 8.24], "O59": [6.52, 2.18, 6.34], "O61": [1.64, 2.82, 5.61], "O66": [8.68, 0.6, 4.2], "O69": [11.36, 10.26, 8.58], "O79": [11.32, 2.05, 8.44], "O89": [8.55, 4.4, 4.51], "O95": [10.79, 2.39, 5.46], "O99": [9.31, 12.72, 7.63], "O104": [8.35, 9.96, 6.96], "Zn105": [9.69, 2.18, 7.18]}}]}